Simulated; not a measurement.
{"formula": "Ge2SeS", "space_group": "P2_1/m", "property": "Seebeck coefficient against doping and temperature", "of": {"carriers": "holes"}, "method": {"name": "Boltzmann equation at a constant relaxation time, on HSE06's bands with spin–orbit coupling, as our own script fitted them to its levels and r²SCAN's", "program": "The DFT code and BoltzTraP2 26.3.1", "known_error": "In our only tests with gaps over 1 eV in r²SCAN, on three oxides and TiCoSb, whose gaps reach 2.2 eV, it fell short of all 14 measured coefficients, typically by a third. Our checks add no k-points between the lines that a note describes, so a value can occasionally be off by several times what they show, above all where many bands cross near an edge, as in a supercell."}, "notes": ["Each mass is that of one parabolic band with as many holes and the same conductivity or Seebeck coefficient.", "The values without an axis are for grains of all orientations side by side. In so low a symmetry the axes are the conductivity's principal ones, which are found anew at each doping and temperature.", "While one sign of carrier conducts, the coefficient depends on how the relaxation time changes with energy, and not on its length. The second set of values has scattering in proportion to the density of states, which in doped crystals missed measurements by more, nearly always falling short, and sometimes had the wrong sign.", "The highest power factor is sought among the dopings of 10¹⁷ to 10²¹ per cm³ that give the coefficient the carriers' own sign, and leave the Fermi level within 0.5 eV of the gap.", "Doping only moves the Fermi level in the static crystal's bands, which is crude at 10²¹ per cm³. Phonon drag and polarons are left out, and whether the crystal can be so doped or so heated isn't calculated.", "The remaining notes are on the crystal's structure and ground state.", "The gap in r²SCAN+rVV10 is typically 20 to 30% too narrow, by our tests."], "structure": {"cell": {"a": 4.499, "b": 3.708, "c": 10.725, "beta": 90.54}, "sites": [["Ge", "2e", 0.1103, 0.25, 0.3669], ["Ge", "2e", 0.3631, 0.25, 0.8847], ["Se", "2e", 0.5082, 0.25, 0.6536], ["S", "2e", 0.9856, 0.25, 0.1462]], "relaxed_in": "r²SCAN+rVV10", "starting_structure": "an ordered model of a disordered alloy, made by putting other elements into a structure from the Materials Project or the Crystallography Open Database and relaxing it with the learned potential PET-OMat"}, "values": {"net_doping_per_cm3": [1e+18, 1e+19, 1e+20, 1e+21], "seebeck_coefficient_microvolt_per_K": {"300 K": [545, 350, 178, 53], "600 K": [656, 458, 266, 98], "900 K": [708, 511, 315, 134]}, "seebeck_coefficient_with_scattering_by_density_of_states_microvolt_per_K": {"300 K": [467, 272, 110, 44], "600 K": [582, 385, 201, 73], "900 K": [647, 450, 259, 98]}, "seebeck_coefficient_by_axis_microvolt_per_K": {"best conducting": {"300 K": [520, 324, 153, 48], "600 K": [630, 433, 244, 90], "900 K": [688, 491, 297, 147]}, "second": {"300 K": [598, 401, 216, 66], "600 K": [692, 494, 297, 112], "900 K": [734, 537, 339, 124]}, "third": {"300 K": [572, 377, 200, 39], "600 K": [665, 467, 271, 87], "900 K": [707, 511, 314, 129]}}, "conductivity_over_relaxation_time_1e18_per_ohm_m_s": {"300 K": [0.033, 0.33, 3.2, 30], "600 K": [0.032, 0.32, 3.1, 29], "900 K": [0.03, 0.3, 3.0, 28]}, "conductivity_over_relaxation_time_by_axis_1e18_per_ohm_m_s": {"best conducting": {"300 K": [0.062, 0.61, 5.3, 37], "600 K": [0.047, 0.47, 4.5, 35], "900 K": [0.041, 0.41, 4.0, 34]}, "second": {"300 K": [0.021, 0.21, 2.5, 35], "600 K": [0.028, 0.29, 3.0, 35], "900 K": [0.031, 0.31, 3.2, 34]}, "third": {"300 K": [0.017, 0.17, 1.9, 20], "600 K": [0.019, 0.19, 2.0, 18], "900 K": [0.019, 0.19, 1.9, 17]}}, "undoped_seebeck_coefficient_microvolt_per_K": {"900 K": -361}, "undoped_seebeck_coefficient_with_scattering_by_density_of_states_microvolt_per_K": {"900 K": -304}, "undoped_seebeck_coefficient_by_axis_microvolt_per_K": {"best conducting": {"900 K": -375}, "second": {"900 K": -563}, "third": {"900 K": -104}}, "undoped_conductivity_over_relaxation_time_1e18_per_ohm_m_s": {"900 K": 0.0016}, "undoped_conductivity_over_relaxation_time_by_axis_1e18_per_ohm_m_s": {"best conducting": {"900 K": 0.0021}, "second": {"900 K": 0.0014}, "third": {"900 K": 0.0012}}, "undoped_carriers_of_each_sign_per_cm3": {"900 K": 1.7e+16}, "fermi_level_below_the_valence_band_top_eV": {"300 K": [-0.09, -0.03, 0.04, 0.2], "600 K": [-0.25, -0.13, 0.0, 0.19], "900 K": [-0.43, -0.26, -0.07, 0.17]}, "conductivity_mass_in_electron_masses": {"300 K": [0.85, 0.85, 0.88, 0.92], "600 K": [0.89, 0.89, 0.9, 0.96], "900 K": [0.93, 0.93, 0.94, 1.0]}, "seebeck_mass_in_electron_masses": {"300 K": [1.5, 1.5, 1.7, 1.8], "600 K": [1.8, 1.8, 1.8, 1.8], "900 K": [1.8, 1.8, 1.8, 1.7]}, "highest_power_factor_over_relaxation_time_1e10_W_per_m_K2_s": {"300 K": 13, "600 K": 32, "900 K": 52}, "doping_at_that_power_factor_per_cm3": {"300 K": 4e+20, "600 K": 5e+20, "900 K": 8e+20}, "seebeck_coefficient_at_that_power_factor_microvolt_per_K": {"300 K": 103, "600 K": 147, "900 K": 153}, "gap_of_these_bands_eV": 1.52}, "ground_state": {"method": "r²SCAN+rVV10", "program": "dft", "energy_above_hull_meV_per_atom": 30, "magnetic_order": "none"}, "notes_on_the_results": {"notes": ["The bands are r²SCAN's, corrected by a fit to HSE06's own levels at 42 k-points. Near the edges the fit misses a point that is left out of it by about 6 meV, on average.", "The bands have a gap of 1.52 eV, against a gap of 1.22 eV in r²SCAN with spin–orbit coupling.", "Within 0.3 eV of their top, the valence bands have maxima at Γ (one valley), at the zone-boundary point k = (0.5, 0, −0.5) (one valley, 0.05 eV lower), at a point near k = (0.31, 0.01, 0) (2 valleys, 0.15 eV lower) and at a point near k = (0.42, 0, 0.06) (2 valleys, 0.30 eV lower). Here k is in the reciprocal axes of the conventional cell. Valleys with a barrier of under 15 meV between them count as one. Where two bands cross, the interpolation can make the crossing look like a valley.", "The sums count the calculated bands' states within 1.2 eV of the band edges, with BoltzTraP2's limit on the Fermi function's argument (fd._FD_XMAX) set to 60. For the second set, our script finds the mean squared velocity at each energy in bins of 0.005 meV, on up to eight randomly shifted k-meshes.", "BoltzTraP2 interpolated the bands from 3,188 k-points that symmetry leaves distinct, and misses further points near the edges by about 1 meV. The crystal's lattice planes lie up to 10.7 Å apart, so each k-point near a band edge was put on a line of 16 across the zone, at right angles to those planes. As a check, the sums were repeated with lines of half as many, and with a Fourier series that is smoother from one line to the next, each time with other random shifts. That changes the given tables of Seebeck coefficients and conductivities by 1% or less, with a coefficient's size taken as at least 86 μV/K and at most 500.", "The undoped values hang on the gap, and the coefficient above all on the assumption that electrons and holes have the same relaxation time. At 900 K they hold only for a perfect crystal, since a real one's defects can outnumber so few carriers. At 300 and 600 K so few carriers cross the gap that they aren't given."]}, "run_times": {"this_property": ["r²SCAN single point, 2 runs (8 atoms): 7 s (60 k-points) and 12 s (200 k-points) on 4 vCPUs (AMD EPYC).", "r²SCAN single point with band energies, 2 runs (8 atoms, 60 k-points): 6 s (bands at 24 k-points) and 16 s (bands at 110 k-points) on 4 vCPUs (AMD EPYC).", "r²SCAN+SOC single point with band energies, 30 runs (8 atoms, 60 k-points): from 8 s (bands at 32 k-points) to 83 s (bands at 129 k-points) on 16 vCPUs, summing to 18 min.", "Gaussian-process model of a hybrid's correction to the bands, 3 runs: 2 s each on 4 vCPUs (AMD EPYC), summing to 6 s.", "HSE06+SOC single point with band energies, 2 runs (8 atoms, 30 k-points, light settings): 65 s (bands at 12 k-points) and 99 s (bands at 18 k-points) on 16 vCPUs (AMD EPYC).", "BoltzTraP2, band interpolation and Boltzmann transport, 3 runs (8 atoms, 10 bands): from 87 s (1,673 irreducible k-points) to 4.4 min (3,188 irreducible k-points) on 16 vCPUs (AMD EPYC), summing to 7.5 min.", "BoltzTraP2, band interpolation and search for valleys (8 atoms, 10 bands, 600 irreducible k-points): 27 s on 4 vCPUs (AMD EPYC).", "Together these used 7.6 vCPU-hours."]}}